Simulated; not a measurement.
{"formula": "Mg3Pd2Zn", "space_group": "P4/mmm", "property": "plasma frequency and Fermi velocity", "method": {"name": "r²SCAN", "program": "The DFT code and BoltzTraP2 26.3.1", "known_error": "In our tests on 28 metals, its plasma frequencies missed the measured ones by 13% in the median and were mostly too high, most of all in the magnets Fe and FeSn, at 1.7 and 2.6 times the measured."}, "notes": ["BoltzTraP2 interpolated the bands from 507 irreducible k-points. The sums over the Fermi surface are at 300 K, without spin–orbit coupling. The plasma frequency is Drude's, unscreened. All electrons are taken to have one mean free path λ, which isn't calculated. Correlations that make electrons heavier are left out."], "structure": {"cell": {"a": 3.152, "c": 9.787}, "sites": [["Mg", "1a", 0, 0, 0], ["Mg", "2g", 0, 0, 0.3229], ["Pd", "2h", 0.5, 0.5, 0.1638], ["Zn", "1d", 0.5, 0.5, 0.5]], "relaxed_in": "r²SCAN", "starting_structure": "a calculated one from the Alexandria database"}, "values": {"plasma_frequency_eV": 6.92, "rms_fermi_velocity_1e5_m_per_s": 9.48, "resistivity_times_mean_free_path_1e-16_ohm_m2": 10.4, "lowest_plasma_frequency_eV": 6.71, "highest_plasma_frequency_eV": 7.02, "resistivity_times_mean_free_path_along_best_axis_1e-16_ohm_m2": 9.68, "resistivity_times_mean_free_path_along_worst_axis_1e-16_ohm_m2": 12.0}, "ground_state": {"method": "r²SCAN", "program": "dft", "energy_above_hull_meV_per_atom": 30, "magnetic_order": "none"}, "notes_on_the_results": {"notes": ["The plasma frequency is 7.02 eV in the ab plane and 6.71 along c, with a root mean square of 6.92. On their own k-mesh, these sums have 0.33 states per eV and atom at the Fermi level.", "The resistivity times λ is 9.68 × 10⁻¹⁶ Ω m² in the ab plane and 12.0 along c, with a harmonic mean of 10.4."]}, "run_times": {"this_property": ["r²SCAN single point with band energies, 4 runs (6 atoms, 486 k-points): from 7 s (bands at 84 k-points) to 25 s (bands at 320 k-points) on 4 vCPUs (AMD EPYC), summing to 64 s.", "r²SCAN single point with band energies (6 atoms, 486 k-points, bands at 507 k-points): 9 s on 16 vCPUs (AMD EPYC).", "BoltzTraP2, band interpolation and Boltzmann transport, 3 runs (6 atoms): from 8 s (4 bands, 84 irreducible k-points) to 11 s (5 bands, 216 irreducible k-points) on 4 vCPUs (AMD EPYC), summing to 27 s.", "Together these used 8.5 vCPU-minutes."]}}